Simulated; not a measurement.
{"material": "amorphous Si₀.₈Tm₀.₂O₁.₉ on Si", "family": "amorphous insulators on silicon, germanium and other cubic channels", "design": {"channel": "Si", "host": "Si", "guest": "Tm", "share": 0.2, "nitrogen": 0}, "what": "one periodic stack of amorphous Si₀.₈Tm₀.₂O₁.₉ and Si(001), with two interfaces", "formula": "Tm8O92Si120", "method": "A stack is periodic, with two abrupt interfaces on Si(001), and has no native oxide, interlayer, hydrogen or fixed charge. The insulator has just enough extra anions to take the electrons of the faces' cut bonds. The insulator was melted and quenched between the faces by the learned potential PET-MAD, with every mass set to 25 u, under restraints that keep the channel whole, its back bonds free of anions, the anions apart and the film unpolarised. Then r²SCAN relaxed it for up to about eight steps at one k-point, with the channel's inner planes held, and lined up the two sides by the potentials at their atoms. The insulator's edges are medians over 6 cells of the glass alone, which PET-MAD quenched and r²SCAN relaxed. They are from PBE0 with 1/ε∞ of exact exchange, in one snapshot of PET-MAD's zero-point and 300 K vibrations. The channel's edges are HSE06's at r²SCAN's lattice, with the valence edge raised as spin–orbit coupling raises r²SCAN's. The code is our DFT code, but for the channel's lattice and spin–orbit shift and the glass's ε∞, which are VASP's.", "check_against_measurements": {"summary": "This method failed its check, against internal photoemission from one group on 12 channels and photoemission from seven groups on silicon. Between channels, a change in the insulator's conduction edge over the channel's valence edge was 0.68 eV off (root mean square), where 0.5 was allowed and predicting no change gives 0.70. A change of insulator was 0.69 eV off for electrons, against 0.64, and 0.87 for holes, against 0.92. Without silica, both were about twice as far off as predicting no change. Against internal photoemission, the conduction edges of insulators other than silica lay 0.5 eV too low on silicon, on average, and 0.5 eV too high on germanium. Barriers for holes were 0.7 eV too high on average, and Al₂O₃'s and HfO₂'s on silicon 0.9 to 2.3 eV too high. Nine of the alloy channels weren't compared, SiGe among them. The channel's gap, which the barrier for electrons subtracts, is unchecked, as are the density, the permittivity and the bonds.", "properties": {}}, "known_limit": "Where our DFT code holds a lanthanide's 4f shell in the core, it uses pslibrary's PAW files with an added f projector. That projector was set by agreement with VASP, so a repeat in VASP isn't wholly independent.", "caveats": ["The potential feels no long-range field, and it sets where the ions near the interface end up, and so the interface's dipole. Melting eight pairs again in r²SCAN moved their mean barriers by up to 0.7 eV, and the standard errors leave that out.", "A stack has a gap if r²SCAN gives it over 0.3 eV at its one k-point. The others are averaged in, and the mean is unsound if they are the majority.", "The learned potential treated Tm as Lu. DFT has Tm with its 4f shell in the core, so the edges leave out any 4f levels.", "By our own rule, a cell is partly crystallised if its cations' strongest Bragg peak is over half a perfect crystal's. Glassy ones have 0.15 to 0.4 of it, and some lie between.", "The hybrid's gaps of these glasses can miss those of real films by about 2 eV either way. Silica's is 9.9 eV against a measured 8.9 (Afanas'ev and Stesmans, 2000)."], "against_photoemission": "This very pair wasn't compared. In the check's SiO₂ on Si, the insulator's conduction edge over the channel's valence edge is 0.11 eV below the median of 3 series of measurements (whose values span 0.2 eV), and the barrier for holes is 1.13 eV above the median of 5 series of measurements (whose values span 0.5 eV). This design may miss by another amount.", "this_stack": {"electron_barrier_ev": 4.624, "hole_barrier_ev": 2.665, "r2scan_gap_at_one_k_point_ev": 0.876}, "mean_of_all_stacks": {"electron_barrier_ev": 2.636, "hole_barrier_ev": 4.652, "percent_with_a_gap": 80.0}, "partly_crystallised": false, "strongest_bragg_peak_of_the_cations": 0.235, "mean_atom_of_the_channel_faces": {"bonds_to_insulator_anions": 1.875, "bonds_to_insulator_cations": 0.0, "bonds_along_the_face": 0.0, "share_with_under_four_bonds": 0.125}, "largest_force_left_ev_angstrom": 0.137, "quench_ps": 13.8, "structure_from_learned_potential": {"lattice_angstrom": [[10.88, 0.0, 0.0], [0.0, 10.88, 0.0], [0.0, 0.0, 30.631]], "sites_fractional": [["Si", 0.9633, 0.9985, 0.4442], ["Si", 0.2528, 0.2618, 0.4453], ["Si", 0.0331, 0.5242, 0.446], ["Si", 0.2275, 0.7398, 0.4353], ["Si", 0.5234, 0.026, 0.4484], ["Si", 0.724, 0.2436, 0.4443], ["Si", 0.5003, 0.5427, 0.4255], ["Si", 0.7743, 0.7723, 0.4455], ["Si", 0.1223, 0.3752, 0.4002], ["Si", 0.379, 0.1309, 0.4032], ["Si", 0.1183, 0.8944, 0.4016], ["Si", 0.3515, 0.633, 0.3867], ["Si", 0.6251, 0.3862, 0.3982], ["Si", 0.8649, 0.1369, 0.3988], ["Si", 0.6228, 0.8753, 0.4038], ["Si", 0.8792, 0.6254, 0.4031], ["Si", 0.9986, 0.2516, 0.3555], ["Si", 0.2535, 0.0063, 0.3571], ["Si", 0.0015, 0.7544, 0.3569], ["Si", 0.2394, 0.489, 0.3509], ["Si", 0.4999, 0.2531, 0.3558], ["Si", 0.7456, 0.9995, 0.356], ["Si", 0.5054, 0.7548, 0.3548], ["Si", 0.7567, 0.5057, 0.3555], ["Si", 0.125, 0.125, 0.3108], ["Si", 0.375, 0.375, 0.3108], ["Si", 0.125, 0.625, 0.3108], ["Si", 0.375, 0.875, 0.3108], ["Si", 0.625, 0.125, 0.3108], ["Si", 0.875, 0.375, 0.3108], ["Si", 0.625, 0.625, 0.3108], ["Si", 0.875, 0.875, 0.3108], ["Si", 0.0, 0.0, 0.2664], ["Si", 0.25, 0.25, 0.2664], ["Si", 0.0, 0.5, 0.2664], ["Si", 0.25, 0.75, 0.2664], ["Si", 0.5, 0.0, 0.2664], ["Si", 0.75, 0.25, 0.2664], ["Si", 0.5, 0.5, 0.2664], ["Si", 0.75, 0.75, 0.2664], ["Si", 0.125, 0.375, 0.222], ["Si", 0.375, 0.125, 0.222], ["Si", 0.125, 0.875, 0.222], ["Si", 0.375, 0.625, 0.222], ["Si", 0.625, 0.375, 0.222], ["Si", 0.875, 0.125, 0.222], ["Si", 0.625, 0.875, 0.222], ["Si", 0.875, 0.625, 0.222], ["Si", 0.0, 0.25, 0.1776], ["Si", 0.25, 0.0, 0.1776], ["Si", 0.0, 0.75, 0.1776], ["Si", 0.25, 0.5, 0.1776], ["Si", 0.5, 0.25, 0.1776], ["Si", 0.75, 0.0, 0.1776], ["Si", 0.5, 0.75, 0.1776], ["Si", 0.75, 0.5, 0.1776], ["Si", 0.125, 0.125, 0.1332], ["Si", 0.375, 0.375, 0.1332], ["Si", 0.125, 0.625, 0.1332], ["Si", 0.375, 0.875, 0.1332], ["Si", 0.625, 0.125, 0.1332], ["Si", 0.875, 0.375, 0.1332], ["Si", 0.625, 0.625, 0.1332], ["Si", 0.875, 0.875, 0.1332], ["Si", 0.0084, 0.9985, 0.0869], ["Si", 0.2508, 0.2471, 0.0871], ["Si", 0.0033, 0.4977, 0.0868], ["Si", 0.248, 0.7463, 0.0901], ["Si", 0.4977, 0.0051, 0.0891], ["Si", 0.7521, 0.2474, 0.0877], ["Si", 0.5011, 0.501, 0.0872], ["Si", 0.7558, 0.7407, 0.09], ["Si", 0.122, 0.3658, 0.0408], ["Si", 0.3828, 0.1308, 0.0411], ["Si", 0.1363, 0.8663, 0.0424], ["Si", 0.353, 0.6131, 0.0438], ["Si", 0.627, 0.3737, 0.0431], ["Si", 0.8824, 0.1256, 0.0426], ["Si", 0.6307, 0.8762, 0.0511], ["Si", 0.8793, 0.6222, 0.0415], ["Si", 0.9775, 0.2684, 0.9923], ["Si", 0.265, 0.9944, 0.9986], ["Si", 0.9863, 0.7681, 0.9969], ["Si", 0.2612, 0.461, 0.9929], ["Si", 0.4914, 0.2752, 0.9944], ["Si", 0.7753, 0.9721, 0.0055], ["Si", 0.4991, 0.742, 0.0176], ["Si", 0.7708, 0.4741, 0.9984], ["O", 0.6309, 0.2032, 0.838], ["O", 0.9244, 0.4137, 0.6904], ["O", 0.4229, 0.7108, 0.8235], ["O", 0.4818, 0.778, 0.5348], ["Si", 0.4471, 0.6227, 0.6412], ["O", 0.7394, 0.7271, 0.4941], ["Si", 0.0057, 0.2762, 0.7797], ["O", 0.4796, 0.2796, 0.6441], ["O", 0.303, 0.6303, 0.6262], ["O", 0.5508, 0.6797, 0.9744], ["Si", 0.0847, 0.8748, 0.6565], ["O", 0.7314, 0.0191, 0.7114], ["O", 0.2376, 0.7927, 0.5672], ["O", 0.7535, 0.3009, 0.4927], ["O", 0.1649, 0.4077, 0.7011], ["O", 0.0907, 0.8436, 0.8163], ["O", 0.3222, 0.7708, 0.4746], ["O", 0.4263, 0.4682, 0.8355], ["O", 0.152, 0.9682, 0.6198], ["Si", 0.0423, 0.3266, 0.6895], ["O", 0.6282, 0.3166, 0.5722], ["O", 0.6164, 0.5819, 0.7824], ["O", 0.9774, 0.4256, 0.578], ["O", 0.73, 0.5118, 0.5322], ["O", 0.2473, 0.1384, 0.9106], ["O", 0.474, 0.0716, 0.8856], ["O", 0.5188, 0.5935, 0.897], ["O", 0.8769, 0.3787, 0.9797], ["Si", 0.3283, 0.36, 0.8262], ["O", 0.1696, 0.8671, 0.698], ["Si", 0.4169, 0.6051, 0.8578], ["O", 0.8637, 0.2851, 0.7972], ["Si", 0.7317, 0.6172, 0.811], ["O", 0.8515, 0.6224, 0.7796], ["O", 0.2902, 0.3698, 0.7756], ["Si", 0.6404, 0.8132, 0.6083], ["O", 0.0807, 0.7428, 0.6286], ["O", 0.7507, 0.3975, 0.6355], ["O", 0.0516, 0.2687, 0.6397], ["O", 0.7, 0.0288, 0.9675], ["O", 0.454, 0.0772, 0.7217], ["Si", 0.8606, 0.6626, 0.7289], ["O", 0.5046, 0.8479, 0.7475], ["O", 0.3734, 0.9827, 0.5731], ["O", 0.224, 0.3852, 0.864], ["O", 0.3653, 0.562, 0.5209], ["O", 0.4927, 0.9927, 0.4986], ["Si", 0.7763, 0.4306, 0.6881], ["O", 0.3856, 0.3478, 0.564], ["Si", 0.7374, 0.2654, 0.6115], ["Si", 0.3434, 0.0204, 0.9067], ["Si", 0.0973, 0.1161, 0.5167], ["O", 0.608, 0.9302, 0.5761], ["O", 0.286, 0.9495, 0.7728], ["Si", 0.1882, 0.5053, 0.8931], ["O", 0.3575, 0.9622, 0.9565], ["O", 0.0555, 0.0026, 0.8957], ["Tm", 0.8864, 0.5966, 0.9039], ["O", 0.8583, 0.2289, 0.5838], ["Si", 0.8054, 0.9126, 0.6862], ["O", 0.4607, 0.5996, 0.6913], ["Si", 0.2306, 0.9382, 0.5767], ["Si", 0.3951, 0.4166, 0.5178], ["Si", 0.7609, 0.8256, 0.873], ["Si", 0.501, 0.1327, 0.8361], ["Tm", 0.1693, 0.0189, 0.8227], ["O", 0.0849, 0.1831, 0.8085], ["O", 0.9027, 0.7796, 0.8765], ["Si", 0.7925, 0.1848, 0.8281], ["O", 0.0181, 0.4726, 0.4955], ["Tm", 0.5925, 0.1825, 0.6931], ["O", 0.1367, 0.047, 0.9777], ["Si", 0.1077, 0.1035, 0.9288], ["Tm", 0.4589, 0.6548, 0.7569], ["Tm", 0.0995, 0.8031, 0.8833], ["Tm", 0.6771, 0.1271, 0.9114], ["Si", 0.6193, 0.6322, 0.9312], ["O", 0.2836, 0.6184, 0.8836], ["O", 0.516, 0.7491, 0.6252], ["O", 0.5096, 0.0225, 0.8008], ["O", 0.799, 0.8056, 0.7261], ["O", 0.1781, 0.1711, 0.4768], ["O", 0.1972, 0.4811, 0.9459], ["O", 0.9457, 0.9258, 0.668], ["O", 0.0606, 0.4188, 0.7774], ["O", 0.1298, 0.6375, 0.4517], ["O", 0.1648, 0.9967, 0.5342], ["O", 0.5362, 0.3985, 0.5004], ["Si", 0.7754, 0.6528, 0.5382], ["O", 0.7158, 0.7133, 0.5797], ["O", 0.7126, 0.7707, 0.8251], ["O", 0.7663, 0.5487, 0.8555], ["O", 0.7079, 0.9576, 0.878], ["O", 0.0787, 0.2159, 0.5544], ["O", 0.5048, 0.5113, 0.6098], ["O", 0.0274, 0.2235, 0.9443], ["O", 0.559, 0.2423, 0.9507], ["O", 0.7966, 0.0572, 0.8021], ["O", 0.878, 0.8716, 0.9903], ["O", 0.5263, 0.6342, 0.4664], ["Tm", 0.6886, 0.9243, 0.7747], ["O", 0.3822, 0.3774, 0.9854], ["Si", 0.1874, 0.4564, 0.7514], ["O", 0.1442, 0.5812, 0.5641], ["Si", 0.1895, 0.6838, 0.5992], ["O", 0.6277, 0.1326, 0.452], ["O", 0.7703, 0.5789, 0.6979], ["O", 0.9755, 0.067, 0.4914], ["O", 0.317, 0.3637, 0.4773], ["O", 0.7274, 0.8602, 0.6459], ["Si", 0.4871, 0.9252, 0.5463], ["Si", 0.0168, 0.5319, 0.5453], ["Si", 0.4238, 0.9728, 0.7562], ["O", 0.9226, 0.6465, 0.5425], ["O", 0.2796, 0.9227, 0.875], ["O", 0.0271, 0.7157, 0.9503], ["O", 0.0016, 0.6797, 0.7187], ["O", 0.7195, 0.5291, 0.9501], ["O", 0.0196, 0.2272, 0.7282], ["O", 0.829, 0.1985, 0.8784], ["Si", 0.4206, 0.6874, 0.5011], ["O", 0.0593, 0.5637, 0.8797], ["O", 0.7107, 0.7364, 0.914], ["Tm", 0.1411, 0.7662, 0.754], ["O", 0.6899, 0.1495, 0.6357], ["Si", 0.9952, 0.2834, 0.5913], ["O", 0.8728, 0.8827, 0.4522], ["Si", 0.6673, 0.3824, 0.5248], ["Si", 0.4856, 0.3659, 0.6043], ["O", 0.2415, 0.5954, 0.7556], ["O", 0.6904, 0.3391, 0.7145], ["O", 0.3831, 0.2205, 0.8293]]}, "structure_after_r2scan": {"lattice_angstrom": [[10.88, 0.0, 0.0], [0.0, 10.88, 0.0], [0.0, 0.0, 30.631]], "sites_fractional": [["Si", 0.9633, 0.9968, 0.4442], ["Si", 0.2555, 0.2612, 0.4454], ["Si", 0.0326, 0.5229, 0.4463], ["Si", 0.2272, 0.7364, 0.4359], ["Si", 0.5242, 0.0261, 0.4487], ["Si", 0.7249, 0.2413, 0.4444], ["Si", 0.5004, 0.5375, 0.4266], ["Si", 0.7761, 0.7725, 0.4464], ["Si", 0.1213, 0.3728, 0.4009], ["Si", 0.3803, 0.1303, 0.4033], ["Si", 0.1191, 0.8929, 0.4025], ["Si", 0.352, 0.6302, 0.3873], ["Si", 0.6273, 0.384, 0.3984], ["Si", 0.8645, 0.1345, 0.3987], ["Si", 0.6229, 0.8743, 0.4048], ["Si", 0.8796, 0.6256, 0.4036], ["Si", 0.9981, 0.2501, 0.3553], ["Si", 0.2532, 0.0056, 0.3571], ["Si", 0.0022, 0.7538, 0.357], ["Si", 0.2384, 0.4875, 0.3511], ["Si", 0.5003, 0.2525, 0.3556], ["Si", 0.7446, 0.9983, 0.3559], ["Si", 0.5047, 0.7543, 0.3549], ["Si", 0.7571, 0.5065, 0.3554], ["Si", 0.125, 0.125, 0.3108], ["Si", 0.375, 0.375, 0.3108], ["Si", 0.125, 0.625, 0.3108], ["Si", 0.375, 0.875, 0.3108], ["Si", 0.625, 0.125, 0.3108], ["Si", 0.875, 0.375, 0.3108], ["Si", 0.625, 0.625, 0.3108], ["Si", 0.875, 0.875, 0.3108], ["Si", 0.0, 0.0, 0.2664], ["Si", 0.25, 0.25, 0.2664], ["Si", 0.0, 0.5, 0.2664], ["Si", 0.25, 0.75, 0.2664], ["Si", 0.5, 0.0, 0.2664], ["Si", 0.75, 0.25, 0.2664], ["Si", 0.5, 0.5, 0.2664], ["Si", 0.75, 0.75, 0.2664], ["Si", 0.125, 0.375, 0.222], ["Si", 0.375, 0.125, 0.222], ["Si", 0.125, 0.875, 0.222], ["Si", 0.375, 0.625, 0.222], ["Si", 0.625, 0.375, 0.222], ["Si", 0.875, 0.125, 0.222], ["Si", 0.625, 0.875, 0.222], ["Si", 0.875, 0.625, 0.222], ["Si", 0.0, 0.25, 0.1776], ["Si", 0.25, 0.0, 0.1776], ["Si", 0.0, 0.75, 0.1776], ["Si", 0.25, 0.5, 0.1776], ["Si", 0.5, 0.25, 0.1776], ["Si", 0.75, 0.0, 0.1776], ["Si", 0.5, 0.75, 0.1776], ["Si", 0.75, 0.5, 0.1776], ["Si", 0.125, 0.125, 0.1332], ["Si", 0.375, 0.375, 0.1332], ["Si", 0.125, 0.625, 0.1332], ["Si", 0.375, 0.875, 0.1332], ["Si", 0.625, 0.125, 0.1332], ["Si", 0.875, 0.375, 0.1332], ["Si", 0.625, 0.625, 0.1332], ["Si", 0.875, 0.875, 0.1332], ["Si", 0.0098, 0.9974, 0.088], ["Si", 0.2529, 0.2451, 0.0881], ["Si", 0.003, 0.498, 0.0879], ["Si", 0.2496, 0.7452, 0.0901], ["Si", 0.5, 0.0016, 0.0892], ["Si", 0.7508, 0.2485, 0.0883], ["Si", 0.4998, 0.5016, 0.0875], ["Si", 0.7543, 0.7415, 0.09], ["Si", 0.1206, 0.3629, 0.0436], ["Si", 0.3864, 0.13, 0.0423], ["Si", 0.1363, 0.8662, 0.0434], ["Si", 0.3504, 0.6111, 0.0426], ["Si", 0.6243, 0.3746, 0.0436], ["Si", 0.8823, 0.1243, 0.0456], ["Si", 0.6296, 0.8732, 0.0487], ["Si", 0.8809, 0.6246, 0.0429], ["Si", 0.9768, 0.2657, 0.9963], ["Si", 0.2635, 0.9982, 0.0012], ["Si", 0.986, 0.7709, 0.9985], ["Si", 0.2538, 0.4563, 0.9945], ["Si", 0.4879, 0.2763, 0.9953], ["Si", 0.7777, 0.9752, 0.0066], ["Si", 0.5039, 0.7301, 0.0155], ["Si", 0.7735, 0.4753, 0.0017], ["O", 0.6197, 0.1997, 0.8363], ["O", 0.9281, 0.4111, 0.6896], ["O", 0.4055, 0.671, 0.8245], ["O", 0.4837, 0.7763, 0.5345], ["Si", 0.4462, 0.6137, 0.6408], ["O", 0.7405, 0.7224, 0.4944], ["Si", 0.0007, 0.2737, 0.7791], ["O", 0.4817, 0.2708, 0.6432], ["O", 0.3011, 0.6219, 0.6273], ["O", 0.5454, 0.6687, 0.9707], ["Si", 0.0817, 0.8704, 0.6546], ["O", 0.7346, 0.0148, 0.7114], ["O", 0.2424, 0.7876, 0.5682], ["O", 0.758, 0.3, 0.4925], ["O", 0.1676, 0.396, 0.702], ["O", 0.0921, 0.8547, 0.8155], ["O", 0.3215, 0.7666, 0.4755], ["O", 0.4366, 0.4297, 0.8427], ["O", 0.1487, 0.9639, 0.6183], ["Si", 0.0428, 0.3196, 0.6894], ["O", 0.6296, 0.311, 0.5717], ["O", 0.6176, 0.5695, 0.7887], ["O", 0.9833, 0.421, 0.5788], ["O", 0.7287, 0.5086, 0.5336], ["O", 0.2432, 0.1417, 0.9139], ["O", 0.47, 0.0715, 0.8874], ["O", 0.5548, 0.5803, 0.8907], ["O", 0.878, 0.3767, 0.9859], ["Si", 0.3211, 0.3456, 0.8287], ["O", 0.1636, 0.8667, 0.6969], ["Si", 0.4322, 0.5721, 0.8605], ["O", 0.8581, 0.2834, 0.796], ["Si", 0.7384, 0.6122, 0.813], ["O", 0.8503, 0.6235, 0.7786], ["O", 0.29, 0.37, 0.7781], ["Si", 0.636, 0.8081, 0.608], ["O", 0.0807, 0.7373, 0.6277], ["O", 0.754, 0.393, 0.6344], ["O", 0.0514, 0.2605, 0.6399], ["O", 0.7083, 0.0443, 0.9697], ["O", 0.4643, 0.0631, 0.723], ["Si", 0.8619, 0.6588, 0.7276], ["O", 0.5094, 0.8319, 0.7503], ["O", 0.3715, 0.9806, 0.573], ["O", 0.2156, 0.3816, 0.865], ["O", 0.3706, 0.5591, 0.5227], ["O", 0.4904, 0.9917, 0.4988], ["Si", 0.78, 0.4261, 0.6868], ["O", 0.3871, 0.3396, 0.5628], ["Si", 0.7406, 0.2613, 0.6104], ["Si", 0.3372, 0.0239, 0.9081], ["Si", 0.1023, 0.1126, 0.5165], ["O", 0.6048, 0.9275, 0.5769], ["O", 0.289, 0.9346, 0.7693], ["Si", 0.1981, 0.5027, 0.8965], ["O", 0.3478, 0.9606, 0.9575], ["O", 0.0505, 0.9989, 0.9051], ["Tm", 0.9048, 0.5987, 0.9057], ["O", 0.8611, 0.2263, 0.5822], ["Si", 0.8041, 0.9078, 0.6848], ["O", 0.4641, 0.5886, 0.6908], ["Si", 0.2296, 0.9333, 0.5759], ["Si", 0.3976, 0.4138, 0.5176], ["Si", 0.7634, 0.8231, 0.8747], ["Si", 0.4934, 0.1229, 0.8362], ["Tm", 0.1822, 0.0245, 0.8176], ["O", 0.0811, 0.1837, 0.809], ["O", 0.9066, 0.7821, 0.8766], ["Si", 0.7839, 0.185, 0.8268], ["O", 0.017, 0.4687, 0.4957], ["Tm", 0.5985, 0.1748, 0.6922], ["O", 0.139, 0.0659, 0.984], ["Si", 0.1044, 0.1077, 0.9334], ["Tm", 0.4614, 0.6371, 0.7578], ["Tm", 0.098, 0.8143, 0.8829], ["Tm", 0.6713, 0.1274, 0.9112], ["Si", 0.6326, 0.6255, 0.9305], ["O", 0.3234, 0.5815, 0.8976], ["O", 0.5125, 0.7409, 0.6244], ["O", 0.504, 0.0079, 0.8032], ["O", 0.8012, 0.8016, 0.7248], ["O", 0.1905, 0.1695, 0.4792], ["O", 0.1775, 0.4703, 0.949], ["O", 0.9417, 0.92, 0.6647], ["O", 0.0583, 0.4152, 0.7771], ["O", 0.13, 0.6352, 0.4536], ["O", 0.163, 0.9878, 0.5329], ["O", 0.5384, 0.3944, 0.5], ["Si", 0.7757, 0.6491, 0.5387], ["O", 0.716, 0.7112, 0.5799], ["O", 0.7131, 0.7648, 0.8275], ["O", 0.7889, 0.5483, 0.8565], ["O", 0.7057, 0.9528, 0.881], ["O", 0.0841, 0.2094, 0.5552], ["O", 0.5035, 0.5027, 0.6092], ["O", 0.0201, 0.2265, 0.947], ["O", 0.553, 0.243, 0.9513], ["O", 0.7883, 0.0553, 0.8025], ["O", 0.8799, 0.8753, 0.991], ["O", 0.5264, 0.6309, 0.4665], ["Tm", 0.6919, 0.9157, 0.7741], ["O", 0.3748, 0.3738, 0.9858], ["Si", 0.1863, 0.4513, 0.7516], ["O", 0.1462, 0.578, 0.563], ["Si", 0.1909, 0.6781, 0.5992], ["O", 0.6282, 0.1323, 0.4549], ["O", 0.771, 0.5739, 0.6973], ["O", 0.9799, 0.0727, 0.4897], ["O", 0.3201, 0.3681, 0.4756], ["O", 0.7185, 0.8549, 0.6469], ["Si", 0.4854, 0.9233, 0.5462], ["Si", 0.0179, 0.5276, 0.5454], ["Si", 0.4295, 0.9579, 0.7564], ["O", 0.9227, 0.6414, 0.5437], ["O", 0.2757, 0.9307, 0.8742], ["O", 0.0284, 0.7182, 0.9522], ["O", 0.0031, 0.6749, 0.7179], ["O", 0.7308, 0.5275, 0.9525], ["O", 0.0146, 0.2215, 0.7281], ["O", 0.8201, 0.2006, 0.8769], ["Si", 0.4215, 0.6846, 0.5015], ["O", 0.0869, 0.589, 0.8805], ["O", 0.7234, 0.7347, 0.9175], ["Tm", 0.1422, 0.7651, 0.7537], ["O", 0.6961, 0.1443, 0.6346], ["Si", 0.9985, 0.2779, 0.5911], ["O", 0.8742, 0.8821, 0.4559], ["Si", 0.6693, 0.3789, 0.5245], ["Si", 0.4866, 0.3572, 0.6033], ["O", 0.2397, 0.5901, 0.7538], ["O", 0.6948, 0.334, 0.7132], ["O", 0.3645, 0.1985, 0.8284]]}, "definitions": "The barrier for holes is the channel's valence edge less the insulator's, and that for electrons is the insulator's conduction edge less the channel's. By our own rule, the glass's valence edge passes over one filled level for every 20 anions, which in oxides usually puts it 0.2 to 0.7 eV under the highest, and with nitrogen can put it further. Its conduction edge passes over up to as many empty levels that are spread over fewer than ten atoms.", "run_times": ["r²SCAN and HSE06 on the channel's crystal in our DFT code (8 atoms): 26 s on 16 vCPUs (Intel Xeon).", "melt, quench and vibrations of the glass with PET-MAD, 6 runs (116 atoms): 1,670 to 2,416 s each on 4 vCPUs (AMD EPYC, Intel Xeon).", "r²SCAN relaxation of the glass in our DFT code, 6 runs (116 atoms): 146 to 759 s each on 16 vCPUs (AMD EPYC, Intel Xeon).", "levels of the glass in our DFT code, once with HSE06 and twice with dielectric-dependent PBE0, 6 runs (116 atoms): 254 to 1,258 s each on 16 vCPUs (AMD EPYC, Intel Xeon).", "melt and quench of the insulator on the channel with PET-MAD, 10 runs (220 atoms): 534 to 1,383 s each on 16 vCPUs (AMD EPYC, Intel Xeon).", "r²SCAN relaxation of the stack in our DFT code, 10 runs (220 atoms): 83 to 177 s each on 16 vCPUs (AMD EPYC, Intel Xeon)."]}